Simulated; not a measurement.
{"formula": "V5Fe4P4", "space_group": "I4/m", "property": "relaxed structure and formation energy", "method": {"name": "r²SCAN", "program": "dft", "known_error": "On magnetic metals in our tests, it missed measured formation enthalpies by 0.08 eV per atom and volumes by 2% on average. Its competing phases and elements may have used any of our builds. Put on one zero, their energies agreed within 0.13 meV per atom in nine of ten, but about one magnetic run in fifty ended in another state."}, "notes": ["A learned potential took the relaxation's first steps, and DFT finished it. No distortion of lower symmetry was looked for, except any that an order of spins or orbitals brings, so the crystal may be unstable against one.", "The hull is built from a list of measured and predicted phases of these elements, in the same method. Most of those were relaxed by a learned potential and then loosely by DFT, which in a few left the potential's cell as it was.", "In our tests the cohesive energies of 22 transition metals missed by 0.4 eV per atom on average, and a compound carries its elements' errors in proportion.", "The states at the Fermi level are averaged over about 0.1 eV.", "A label such as V1 counts that element's sites, in the structure's order.", "The formation energy is relative to bcc V, ferromagnetic bcc Fe and black P (measured enthalpies usually start from red P or else from white P, which lies higher).", "Our list of phases has no other structure of this formula, so none was compared.", "r²SCAN puts the magnetic metals Cr, Fe and Co too low in energy beside many of their compounds, so one that has been made can seem unstable, most of all where that element is among its competing phases. In our tests, the formation energies of CoSb, Co₂P, Zr₂Co, HfCo₂, FeGe, FeSi and Cr₃Si lay about 0.1 to 0.2 eV per atom above measured ones, but those of Pt's alloys with Cr or Fe (CrPt₃, FePt, FePt₃ and Fe₃Pt) lay about as far below.", "r²SCAN can give a metal moments that are too large, or that the real one lacks, and can choose the wrong order."], "structure": {"cell": {"a": 9.808, "c": 3.289}, "sites": [["V", "2a", 0, 0, 0], ["V", "8h", 0.3068, 0.3787, 0], ["Fe", "8h", 0.1026, 0.5912, 0], ["P", "8h", 0.0636, 0.2411, 0]], "relaxed_in": "r²SCAN", "before_relaxation": {"source": "a guess, made by putting other elements into a known structure and scaling its cell", "space_group": "I4/m", "cell": {"a": 9.484, "c": 3.359}, "sites": [["V", "2a", 0, 0, 0], ["V", "8h", 0.3053, 0.3688, 0], ["Fe", "8h", 0.1107, 0.5868, 0], ["P", "8h", 0.0551, 0.2598, 0]]}}, "values": {"formation_energy_eV_per_atom": -0.643, "energy_above_hull_meV_per_atom": 51, "cohesive_energy_eV_per_atom": 4.92, "band_gap_eV": 0.0, "states_at_fermi_level_per_eV_per_atom": 0.42, "unenhanced_sommerfeld_coefficient_mJ_per_K2_per_mol_of_atoms": 0.99, "density_g_per_cm3": 6.32, "volume_Å3_per_atom": 12.17, "magnetic_order": "ferrimagnetic", "kind_of_order_is_decided_in_this_method": true, "net_moment_μB_per_formula_unit": 11.8, "dimensions_of_bonding": 3, "is_polar": false, "nearest_neighbours_Å": {"Fe–P": 2.26, "V–P": 2.39}, "neighbours": {"V1": "4 P at 2.45 Å and 10 V (8 at 2.78 and 2 at 3.29 Å)", "V2": "5 P (2 at 2.39, 2 at 2.49 and 1 at 2.74 Å), 4 Fe (2 at 2.69 and 2 at 2.89 Å) and 8 V (2 at 2.78 and 6 at 3.16 to 3.29 Å)", "Fe": "3 P (2 at 2.26 and 1 at 2.32 Å), 5 Fe (4 at 2.52 and 1 at 2.69 Å) and 4 V (2 at 2.69 and 2 at 2.89 Å)", "P": "3 Fe (2 at 2.26 and 1 at 2.32 Å) and 6 V at 2.39 to 2.74 Å"}, "lowest_mixture_of_other_formulas": [{"formula": "VFeP", "space_group": "Pnma", "share_of_atoms": 0.654, "formation_energy_eV_per_atom": -0.708, "structure_is_from": "the Materials Project"}, {"formula": "V12P7", "space_group": "P-6", "share_of_atoms": 0.244, "formation_energy_eV_per_atom": -0.916, "structure_is_from": "the Materials Project"}, {"formula": "VFe7", "space_group": "I4/mmm", "share_of_atoms": 0.103, "formation_energy_eV_per_atom": -0.08, "structure_is_from": "our own calculations"}], "energy_above_that_mixture_meV_per_atom": 51}, "notes_on_the_results": {"notes": ["Through its 4 P, V1 shares edges with 8 V, and corners with 4 V (V–P–V 134°) and 12 Fe. Through its 5 P, V2 shares edges with 8 V and 4 Fe, and corners with 9 V (V–P–V 134 to 139°) and 7 Fe. Through its 3 P, Fe shares edges with 4 V, and corners with 10 V and 6 Fe (Fe–P–Fe 67 to 93°)."]}, "run_times": {"relaxation_and_ground_state": ["The learned potential PET-OMat, first guess at the structure, which DFT may not use (13 atoms): 11 s on 4 vCPUs (AMD EPYC).", "r²SCAN single point (13 atoms, 81 k-points, spin-polarised): 43 s on 4 vCPUs (AMD EPYC).", "r²SCAN relaxation, 6 runs: from 15 s (13 atoms, 324 k-points, 7 steps) to 4.5 min (52 atoms, 72 k-points, spin-polarised, 7 steps) on 16 vCPUs, summing to 8.2 min.", "r²SCAN single point (13 atoms, 324 k-points, light settings): 18 s on 4 vCPUs (AMD EPYC).", "r²SCAN single point, 17 runs (spin-polarised): from 10 s (13 atoms, 324 k-points, light settings) to 1.8 min (26 atoms, 160 k-points, light settings) on 16 vCPUs, summing to 11 min.", "r²SCAN single point with band energies (13 atoms, 648 k-points, bands at 180 k-points, spin-polarised): 43 s on 16 vCPUs (Intel Xeon).", "Together these used 5.5 vCPU-hours."]}}